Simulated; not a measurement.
{"formula": "TaRhGe", "space_group": "F-43m", "property": "lattice thermal conductivity", "of": {"temperature_K": 600}, "method": {"name": "the phonons' Boltzmann equation with three-phonon, four-phonon and isotope scattering, and wave-like tunnelling between branches, on forces from r²SCAN", "program": "The DFT code, phono3py 4.13 and FourPhonon 1.3, with our own scripts for the force constants", "known_error": "In our test of r²SCAN near 300 K on 44 crystals that are bonded in three dimensions, it lay typically 13% above single crystals' measured values and 50% above polycrystals', and one in ten was off by a factor of 2."}, "notes": ["The conductivity is a mean over directions, for the perfect lattice as it is at 0 K, whether or not that survives to this temperature.", "The force constants were fitted to the forces in 78 randomly displaced supercells, with Born charges found by perturbation theory with r²SCAN.", "The strongest bonds set the cubic forces' share, which says little of a loosely held atom.", "The carriers' medians are weighted by the heat that each mode carries, and that of the free path needn't be the product of the other two. These medians follow whichever modes still carry the heat, so more scattering can raise them.", "Branches are counted from the lowest at each wavevector.", "The phonons' mesh has 4,913 wavevectors, and a listed mode's share of the heat is that of all its equivalent wavevectors together. The modes nearest Γ also stand for the longer waves that the mesh misses, so their shares, and those of the lowest frequencies, depend on the mesh.", "Tunnelling between branches is in the conductivity, and is left out of the shares of the heat and of the medians.", "The grains' walls are taken to scatter every phonon.", "The crystal is taken as perfectly ordered, and any mixing of its elements on one kind of site, as in a solid solution, would usually lower the conductivity, and greatly if their masses differ widely.", "Wavevectors q are in the reciprocal axes of the conventional cell.", "The values leave out spin–orbit coupling.", "The remaining notes are on the crystal's structure and ground state.", "In an intermetallic compound, boride, carbide or silicide of a transition metal, the gap in r²SCAN can be too wide as well as too narrow."], "structure": {"cell": {"a": 5.935}, "sites": [["Ta", "4a", 0, 0, 0], ["Rh", "4c", 0.25, 0.25, 0.25], ["Ge", "4b", 0.5, 0.5, 0.5]], "relaxed_in": "r²SCAN", "starting_structure": "a calculated one from the Alexandria database"}, "values": {"conductivity_W_per_m_K": 14, "isotopically_pure_conductivity_W_per_m_K": 14, "conductivity_in_100_nm_grains_W_per_m_K": 8.7, "frequency_below_which_heat_is_carried_in_100_nm_grains_cm-1": {"50%": 98, "90%": 175}, "percent_of_heat_by_the_lowest_three_branches_in_100_nm_grains": 84, "lattice_thermal_diffusivity_mm2_per_s": 5.9, "isochoric_heat_capacity_MJ_per_m3_K": 2.34, "heat_carriers": {"median_free_path_nm": 35, "median_speed_km_per_s": 2.6, "median_lifetime_ps": 9.8, "percent_of_heat_capacity_that_carries_half_the_heat": 2.5}, "frequency_below_which_heat_is_carried_cm-1": {"50%": 77, "90%": 162}, "percent_of_heat_by_frequency_cm-1": {"0 to 20": 7, "20 to 40": 19, "40 to 60": 12, "60 to 80": 12, "80 to 100": 15, "100 to 120": 12, "120 to 140": 7, "140 to 160": 4, "160 to 180": 5, "180 to 200": 3, "over 200": 3}, "percent_of_heat_by_branch": {"1": 30, "2": 26, "3": 33, "4": 3, "5": 3, "6": 4, "7 to 9": 2}, "modes_that_carry_the_most_heat": [{"branch": 3, "at": "q = (1/17, 1/17, 1/17)", "equivalent_wavevectors": 8, "frequency_cm-1": 31, "speed_km_per_s": 5.4, "lifetime_ps": 100, "percent_of_heat": 5.0}, {"branch": 3, "at": "q = (2/17, 0, 0)", "equivalent_wavevectors": 6, "frequency_cm-1": 32, "speed_km_per_s": 4.8, "lifetime_ps": 110, "percent_of_heat": 3.2}, {"branch": 1, "at": "q = (3/17, 1/17, 1/17)", "equivalent_wavevectors": 24, "frequency_cm-1": 28, "speed_km_per_s": 2.8, "lifetime_ps": 70, "percent_of_heat": 2.0}, {"branch": 1, "at": "q = (1/17, 1/17, 1/17)", "equivalent_wavevectors": 8, "frequency_cm-1": 14, "speed_km_per_s": 2.5, "lifetime_ps": 190, "percent_of_heat": 2.0}, {"branch": 2, "at": "q = (1/17, 1/17, 1/17)", "equivalent_wavevectors": 8, "frequency_cm-1": 14, "speed_km_per_s": 2.5, "lifetime_ps": 190, "percent_of_heat": 2.0}, {"branch": 3, "at": "q = (3/17, 1/17, 1/17)", "equivalent_wavevectors": 24, "frequency_cm-1": 56, "speed_km_per_s": 5.0, "lifetime_ps": 21, "percent_of_heat": 1.9}, {"branch": 2, "at": "q = (3/17, 1/17, 1/17)", "equivalent_wavevectors": 24, "frequency_cm-1": 31, "speed_km_per_s": 2.8, "lifetime_ps": 61, "percent_of_heat": 1.8}, {"branch": 1, "at": "q = (2/17, 0, 0)", "equivalent_wavevectors": 6, "frequency_cm-1": 20, "speed_km_per_s": 2.9, "lifetime_ps": 160, "percent_of_heat": 1.7}], "heat_capacity_weighted_anharmonic_linewidth_percent_of_frequency": 0.78, "cubic_forces_at_classical_thermal_displacements_percent_of_harmonic": 16, "four_phonon_percent_of_heat_carrying_phonons_scattering": 5, "tunnelling_percent_of_conductivity": 1}, "ground_state": {"method": "r²SCAN", "program": "dft", "energy_above_hull_meV_per_atom": 0, "magnetic_order": "none"}, "notes_on_the_results": {"notes": ["The conductivity would be 6% higher without four-phonon scattering, and 2% lower in the relaxation-time approximation.", "Our own correction for the longest sound waves, which phono3py's mesh samples poorly, gives 8% of the conductivity.", "By the fitted force constants, the lowest optical mode at Γ is 182 cm⁻¹, with 55% of its kinetic energy on Ge and 40% on Ta; and the lowest mode of the waves that double the cell, at L, is 97 cm⁻¹, moving the atoms mostly across the wavevector, with 58% of its kinetic energy on Ta, 31% on Rh and 11% on Ge. A mode can be low because its atoms are heavy, so these shares needn't show which atom is held most loosely.", "A separate calculation of its harmonic spectrum, by frozen waves, found no imaginary mode at its own wavevectors."]}, "run_times": {"this_property": ["Drawing of randomly displaced supercells: 1 s on 4 vCPUs (AMD EPYC).", "r²SCAN single point, 78 runs: from 13 s (18 atoms, 18 k-points) to 70 s (30 atoms, 18 k-points) on 4 vCPUs, summing to 32 min.", "r²SCAN single point, 4 runs (30 atoms): from 17 s (36 k-points) to 24 s (48 k-points) on 16 vCPUs (AMD EPYC), summing to 81 s.", "r²SCAN DFPT permittivity and Born charges with their ground state (3 atoms, 7×7×7 k-mesh, further k-points of its own for the field's response): 10 s on 4 vCPUs (AMD EPYC).", "phono3py and FourPhonon, phonon Boltzmann transport with three-phonon scattering and randomly sampled four-phonon processes, after a fit of force constants to given forces (3 atoms, 4,913 three-phonon q-points): 79 s on 16 vCPUs (AMD EPYC).", "Together these used 2.8 vCPU-hours."]}}